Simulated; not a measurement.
{"formula": "C20H30N8O8", "space_group": "P-1", "property": "refractive index and optical absorption", "method": {"name": "r²SCAN+rVV10 by independent particles, moved to HSE06's gap, without excitons, local fields, phonons or spin–orbit coupling", "program": "dft", "known_error": "In our tests on three crystals of molecules or rare-gas atoms the refractive index was 6 to 9% too high, partly because their relaxed cells are denser than the measured ones."}, "notes": ["Local fields, which are strong in a molecule or a molecular ion, would lower the index most along its bonds, and can halve the birefringence, though they hardly changed a carbonate's.", "The onsets rest on HSE06's gap, which is too narrow in such crystals, and leave out excitons, which lower a real edge and so take back much of that error, or reverse it. In our two tests, that gap lay 0.3 and 0.4 eV above the measured edge of absorption.", "Coordinates of k are in the reciprocal axes of the conventional cell.", "The remaining notes are on the crystal's structure and ground state.", "In a crystal of molecules, the gap in r²SCAN+rVV10 was typically 35 to 45% narrower than by G₀W₀ in our tests."], "structure": {"cell": {"a": 6.671, "b": 8.756, "c": 10.838, "alpha": 78.56, "beta": 91.17, "gamma": 72.53}, "sites": [["C", "2i", 0.0077, 0.4731, 0.3277], ["C", "2i", 0.0717, 0.5539, 0.9978], ["C", "2i", 0.0692, 0.1983, 0.4534], ["C", "2i", 0.1379, 0.1577, 0.059], ["C", "2i", 0.2437, 0.013, 0.0076], ["C", "2i", 0.2578, 0.5784, 0.5354], ["C", "2i", 0.2663, 0.0006, 0.8836], ["C", "2i", 0.3466, 0.8133, 0.2215], ["C", "2i", 0.3743, 0.8349, 0.887], ["C", "2i", 0.4166, 0.7499, 0.0123], ["H", "2i", -0.0166, 0.1207, 0.4249], ["H", "2i", 0.0563, 0.2963, 0.8762], ["H", "2i", 0.1016, 0.1677, 0.5561], ["H", "2i", 0.1241, 0.5783, 0.9032], ["H", "2i", 0.1624, 0.4162, 0.2955], ["H", "2i", 0.2098, 0.4903, 0.0649], ["H", "2i", 0.1869, 0.8396, 0.2511], ["H", "2i", 0.2172, 0.1764, 0.4092], ["H", "2i", 0.2131, 0.0974, 0.8002], ["H", "2i", 0.2357, 0.6191, 0.4328], ["H", "2i", 0.3192, 0.4452, 0.5608], ["H", "2i", 0.368, 0.6316, 0.573], ["H", "2i", 0.4277, 0.8831, 0.2645], ["H", "2i", 0.4308, 0.6827, 0.2493], ["H", "2i", 0.4934, 0.6221, 0.0535], ["O", "2i", 0.0929, 0.3799, 0.7124], ["O", "2i", 0.1397, 0.1544, 0.1734], ["O", "2i", 0.3992, 0.8568, 0.676], ["O", "2i", 0.5027, 0.6136, 0.7985], ["N", "2i", 0.0559, 0.6307, 0.5871], ["N", "2i", 0.0356, 0.2919, 0.9699], ["N", "2i", 0.3383, 0.8587, 0.0843], ["N", "2i", 0.4282, 0.7653, 0.7813]], "relaxed_in": "r²SCAN+rVV10", "starting_structure": "a measured one from the Crystallography Open Database"}, "values": {"refractive_index_at_long_wavelengths": 1.71, "electronic_permittivity": 2.94, "refractive_index_at_589_nm": 1.77, "refractive_index_at_589_nm_by_polarisation": {"at 13° from a": 1.52, "at 38° from b": 1.85, "at 20° from c": 1.9}, "birefringence_at_long_wavelengths": 0.315, "birefringence_at_589_nm": 0.384, "abbe_number": 16, "onset_of_direct_absorption_at_1_per_μm_eV": 3.2, "onset_above_band_gap_eV": 0.08, "onset_of_direct_absorption_at_10_per_μm_eV": 4.02, "direct_absorption_at_589_nm_per_μm": 0, "efficiency_of_an_ideal_solar_cell_0.5_μm_thick_by_direct_absorption_percent": 2.6}, "ground_state": {"method": "r²SCAN+rVV10", "program": "dft", "energy_above_hull_meV_per_atom": 277, "magnetic_order": "none"}, "notes_on_the_results": {"notes": ["Every transition is moved up by 0.89 eV, which makes the least direct gap 3.20 eV, as in HSE06. The band gap in HSE06 is 3.12 eV, and without phonons nothing is absorbed between the two.", "The transition across r²SCAN+rVV10's least direct gap, at a point near k = (−0.05, 0.38, 0.2), is weak: its Kane energy 2|p|²/m is 0.04 eV, as a mean over polarisations. The first transition at that point whose mean Kane energy is 1 eV or more lies 1.51 eV higher.", "Some polarisation reaches 1 per μm at 3.20 eV, and at 3.91 eV all of them do, a spread of 0.70 eV. The first polarisation lies at 32° from c and the last at 30° from b, 88° apart.", "Up to 10 eV, the mean ε₂, smoothed by 0.1 eV, has 5 peaks, of which the lowest in energy and the most prominent are 1.8 at 4.3 eV, 2.0 at 4.8 eV, 3.4 at 5.7 eV and 2.1 at 6.4 eV.", "Sunlight (AM1.5G) offers 1.3 mA/cm² above the band gap of 3.12 eV, of which a film 500 nm thick on a mirror, with no reflection at its front, absorbs 1.0 by direct transitions. With only the radiative loss of a perfect absorber with that gap, a film's efficiency would be 2.6%.", "The remaining notes are on the crystal's structure and ground state.", "Its volume ends 7% smaller than in the measured structure from which it began. The calculation leaves out thermal and zero-point expansion."]}, "run_times": {"this_property": ["HSE06 single point with band energies (66 atoms, 24 k-points, bands at 5 k-points): 58 s on 32 vCPUs (Intel Xeon).", "r²SCAN+rVV10 single point with independent-particle optics (66 atoms, 36 k-points, 18-point k-mesh for the optics, 249 bands, k·p interpolation between the k-points): 53 s on 16 vCPUs (Intel Xeon).", "r²SCAN+rVV10 single point with independent-particle optics (66 atoms, 36 k-points, 1 k-point for the optics, 84 empty bands): 41 s on 16 vCPUs (Intel Xeon).", "Together these used 56 vCPU-minutes."]}}